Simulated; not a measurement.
{"material": "amorphous SiO₂/largely crystalline HfO₂ with an oxide layer of 75% P and 25% Zr", "family": "dipole layers between amorphous silica and largely crystalline hafnia", "design": {"dopant": "Zr", "codopant": "P", "share": 75}, "added_cations_1e14_per_cm2": {"P": 5.44, "Zr": 1.81}, "method": "Learned potentials made this structure. NEP89 quenched the two films, and PET-MAD relaxed them, and then, with every mass set to 25 u, melted the middle of the stack at 5000 K, held it at 3200 K for 4.5 ps, cooled it to 1400 K in 9 ps and then to 100 K, and relaxed it. r²SCAN at 500 eV (PAW, Γ point, dipole correction) then relaxed it for up to 12 steps, towards 0.12 eV/Å. Atoms tagged 0 stayed where the potentials put them, and those tagged 2 moved as one body. The undoped stacks' and crystalline oxides' values were calculated beforehand in the DFT code, with the same PAW files. A threshold shift is the vacuum step of a blank, which is the same stack with a layer of HfO₂, less this stack's. In trials with P alone, no chain of bonds joined the silica to the hafnia in 3 of 16 cells. The shift of such a cell is that of two separate faces with the oxide between them, and not of a bonded gate stack.", "check_against_measurements": "This method missed its check: for six elements, differences between mean shifts were 0.32 V off, where 0.25 was allowed and predicting no change gives 0.44. That supports a large change's direction, and not its size. The other quantities are unchecked. No measured shift was compared for P. No measured shift was compared for Zr.", "limits": "There is no silicon channel, gate metal or fixed charge, and the layer was put at the interface by hand. The potentials have no explicit long-range electrostatics. PET-MAD's energies favour large dipoles more than r²SCAN's do, so it probably exaggerates differences between layers. The slab's free faces can set its gap. The melt's height is fixed by an assumed volume for each oxide, which the added thickness mostly repeats.", "note": "This is one small glass. Its step scatters from glass to glass by 0.6 to 1.2 V, depending on the layer, so only the mean of many is a prediction. A state's shares are as the DFT code divides it among the atoms, and another division would give other shares.", "zero_of_the_shifts": "The blank only adds HfO₂ to HfO₂, which should shift nothing, yet its vacuum step lies 0.26 ± 0.05 V from that of the stack with no layer, for an unknown cause. So the zero of these shifts is unsure by about that much, and those from the blank were mostly more negative than the measured ones.", "threshold_shift_of_all_cells_V": {"mean": -0.471, "standard_error": 0.108, "cells": 128, "mean_from_the_stack_with_no_layer": -0.206}, "r2SCAN": {"vacuum_step_hafnia_less_silica_eV": -0.493, "slab_gap_eV": 4.221, "highest_filled_state_shares": {"O": 0.95, "Si": 0.0, "Hf": 0.05, "Zr": 0.0, "P": 0.0}, "lowest_empty_state_shares": {"O": 0.39, "Si": 0.0, "Hf": 0.59, "Zr": 0.02, "P": 0.0}, "threshold_shift_V": -0.921, "largest_force_left_eV_per_angstrom": 0.084, "dopants": {"P": {"effective_coordination_number": 3.91, "oxygen_bond_angstrom": 1.536, "share_of_its_oxygens_on_Si": 0.05, "share_of_its_oxygens_on_Hf": 0.68}, "Zr": {"effective_coordination_number": 4.03, "oxygen_bond_angstrom": 2.008, "share_of_its_oxygens_on_Si": 0.44, "share_of_its_oxygens_on_Hf": 0.44}}, "Si_O_Si_bridges": 43, "oxygens_on_one_Si": 10, "O_O_bonds": 0}, "structure_from_the_learned_potentials": {"cell_angstrom": [10.5, 10.5, 30.0], "elements": "O O O O O Si Si O Si Si Si O Si Si O O O Si O Si Si O O Si Si Si O O O O O Si O O O O O O O O Si O O O Si O O O O O O O O Si O O O Si Si O Si Si Si O Si O Si O O O O O Hf O O O Hf O Hf O O O O O O O Hf O O O Hf Hf O O O O Hf O O O O O O Hf Hf O Hf O Hf O O Hf O O Hf Hf O O Hf O Hf O Hf O Hf O Hf O O Hf O Hf O O Hf O O O O O O O Hf Hf Zr P Zr O O O O O P O O P O O O O O O O O P O P O O P O", "tags": "101011000000111100101101001100010011001110100001010111001011010010110110211222221212112212212221212111111112222111222112211211122212121221211211111111111111111111111111111", "positions_angstrom": [[9.852, 7.478, 10.646], [6.463, 9.793, 5.25], [8.444, 6.174, 12.413], [7.145, 3.904, 5.631], [6.041, 5.048, 12.492], [9.386, 0.806, 9.031], [5.062, 9.721, 6.088], [4.737, 3.018, 6.174], [2.286, 0.317, 6.167], [1.471, 7.931, 7.436], [6.609, 5.971, 8.523], [3.157, 4.156, 7.904], [2.093, 5.566, 11.966], [9.647, 6.027, 11.343], [1.271, 8.154, 9.03], [4.808, 3.634, 10.646], [5.326, 6.929, 8.148], [5.747, 4.28, 6.365], [2.73, 6.971, 12.417], [3.699, 2.698, 7.364], [0.364, 8.699, 10.252], [7.244, 3.088, 11.266], [3.79, 0.089, 5.532], [6.203, 4.335, 11.041], [8.681, 3.822, 6.199], [6.807, 9.943, 8.517], [10.03, 10.044, 9.846], [3.956, 8.855, 11.065], [4.597, 8.189, 5.978], [6.177, 4.528, 7.916], [0.676, 4.201, 8.542], [4.082, 2.288, 10.099], [8.748, 3.639, 7.818], [8.982, 10.395, 5.311], [0.486, 5.579, 12.167], [6.68, 5.589, 10.091], [1.889, 9.407, 6.879], [8.011, 6.479, 7.802], [9.753, 2.229, 9.758], [7.76, 0.702, 8.982], [2.157, 4.129, 9.222], [4.516, 2.015, 8.582], [5.62, 0.703, 16.442], [9.978, 0.842, 7.527], [9.97, 1.032, 5.911], [5.452, 10.163, 7.627], [8.366, 7.775, 5.488], [2.494, 2.723, 10.026], [2.732, 6.909, 7.184], [1.335, 9.018, 11.515], [0.962, 0.732, 5.303], [8.369, 0.367, 16.115], [4.445, 0.937, 10.87], [2.777, 8.592, 12.157], [9.45, 2.54, 5.552], [2.49, 1.681, 7.041], [6.871, 6.206, 14.67], [7.912, 9.303, 5.829], [5.137, 9.964, 11.095], [6.224, 9.468, 9.969], [9.066, 6.73, 6.542], [7.352, 5.45, 13.376], [4.341, 6.862, 6.839], [4.889, 5.607, 5.934], [7.085, 1.293, 15.972], [9.337, 5.275, 5.861], [9.72, 3.735, 9.115], [5.754, 10.14, 12.588], [0.046, 7.358, 6.873], [2.365, 5.268, 10.381], [9.352, 4.843, 10.251], [7.828, 9.237, 7.463], [9.617, 9.409, 23.21], [9.778, 2.995, 15.759], [3.536, 2.117, 18.915], [0.229, 0.659, 22.931], [6.948, 7.659, 24.301], [5.797, 2.409, 24.74], [4.357, 2.407, 23.221], [2.989, 9.401, 24.683], [7.159, 8.854, 20.42], [0.544, 5.91, 24.746], [6.725, 1.494, 14.366], [5.797, 5.912, 24.74], [4.667, 3.366, 16.668], [4.535, 9.363, 21.139], [6.949, 4.16, 24.306], [2.987, 5.904, 24.694], [0.492, 7.837, 20.035], [0.23, 4.157, 22.934], [9.614, 2.409, 23.213], [9.067, 7.7, 20.515], [2.952, 0.658, 22.735], [5.477, 4.157, 22.925], [2.988, 2.4, 24.699], [8.806, 7.177, 18.626], [9.615, 5.909, 23.209], [6.237, 1.183, 19.71], [0.545, 2.406, 24.75], [8.021, 4.102, 19.286], [6.896, 5.371, 17.597], [9.484, 2.227, 20.991], [6.686, 6.118, 20.024], [3.651, 0.609, 20.491], [10.289, 4.071, 20.34], [7.829, 7.932, 16.52], [6.005, 7.12, 16.153], [5.478, 7.655, 22.915], [4.36, 5.905, 23.22], [2.954, 7.645, 22.735], [8.236, 2.413, 24.678], [3.133, 3.824, 20.094], [4.156, 6.211, 20.979], [9.531, 5.833, 21.113], [1.697, 7.654, 24.32], [1.695, 4.154, 24.326], [8.205, 4.159, 22.721], [1.159, 2.926, 14.104], [7.854, 2.366, 13.0], [8.204, 0.663, 22.721], [6.946, 0.66, 24.304], [9.566, 9.653, 21.138], [0.363, 0.826, 20.114], [8.236, 9.41, 24.671], [5.312, 1.96, 18.094], [4.15, 2.46, 21.206], [2.153, 7.194, 20.721], [2.952, 4.147, 22.742], [0.546, 9.407, 24.747], [4.362, 9.406, 23.212], [0.873, 0.762, 18.227], [1.697, 0.655, 24.322], [5.362, 8.063, 18.115], [0.233, 7.66, 22.926], [7.779, 0.293, 20.554], [5.797, 9.409, 24.734], [8.237, 5.913, 24.673], [10.299, 3.898, 18.402], [8.207, 7.657, 22.719], [1.424, 2.705, 20.4], [9.009, 0.293, 18.968], [5.475, 0.659, 22.919], [5.382, 7.723, 20.265], [8.783, 4.12, 17.228], [10.039, 10.414, 17.129], [6.716, 4.904, 19.087], [4.778, 10.255, 14.347], [3.311, 8.846, 16.714], [2.733, 4.394, 12.981], [0.542, 0.838, 15.454], [8.048, 4.047, 13.856], [7.275, 2.586, 16.974], [0.009, 2.077, 14.791], [4.374, 5.86, 16.326], [9.661, 1.723, 13.544], [3.949, 8.85, 18.036], [1.927, 10.248, 20.545], [5.489, 3.99, 19.227], [5.512, 8.664, 15.054], [3.165, 9.466, 13.47], [4.224, 10.244, 18.628], [2.979, 4.652, 18.048], [3.608, 2.254, 14.122], [2.668, 4.25, 15.509], [9.095, 7.35, 17.133], [1.627, 5.284, 20.452], [3.729, 4.545, 16.735], [3.302, 7.987, 19.211], [10.225, 8.379, 16.946], [2.667, 3.392, 14.181], [9.423, 5.964, 16.556]]}, "structure_after_r2SCAN": {"cell_angstrom": [10.5, 10.5, 30.0], "elements": "O O O O O Si Si O Si Si Si O Si Si O O O Si O Si Si O O Si Si Si O O O O O Si O O O O O O O O Si O O O Si O O O O O O O O Si O O O Si Si O Si Si Si O Si O Si O O O O O Hf O O O Hf O Hf O O O O O O O Hf O O O Hf Hf O O O O Hf O O O O O O Hf Hf O Hf O Hf O O Hf O O Hf Hf O O Hf O Hf O Hf O Hf O Hf O O Hf O Hf O O Hf O O O O O O O Hf Hf Zr P Zr O O O O O P O O P O O O O O O O O P O P O O P O", "tags": "101011000000111100101101001100010011001110100001010111001011010010110110211222221212112212212221212111111112222111222112211211122212121221211211111111111111111111111111111", "positions_angstrom": [[9.843, 7.482, 10.609], [6.463, 9.793, 5.25], [8.461, 6.168, 12.363], [7.145, 3.904, 5.631], [6.065, 4.986, 12.454], [9.377, 0.807, 9.025], [5.062, 9.721, 6.088], [4.737, 3.018, 6.174], [2.286, 0.317, 6.167], [1.471, 7.931, 7.436], [6.609, 5.971, 8.523], [3.157, 4.156, 7.904], [2.12, 5.603, 11.896], [9.665, 6.031, 11.308], [1.27, 8.168, 9.022], [4.775, 3.657, 10.611], [5.326, 6.929, 8.148], [5.747, 4.28, 6.365], [2.747, 7.002, 12.355], [3.699, 2.698, 7.364], [0.351, 8.706, 10.236], [7.237, 3.087, 11.088], [3.79, 0.089, 5.532], [6.187, 4.328, 10.983], [8.681, 3.822, 6.199], [6.807, 9.943, 8.517], [10.0, 10.04, 9.833], [3.912, 8.873, 10.961], [4.597, 8.189, 5.978], [6.177, 4.528, 7.916], [0.676, 4.201, 8.542], [4.066, 2.293, 10.095], [8.748, 3.639, 7.818], [8.982, 10.395, 5.311], [0.517, 5.591, 12.108], [6.664, 5.617, 10.085], [1.889, 9.407, 6.879], [8.011, 6.479, 7.802], [9.752, 2.225, 9.757], [7.75, 0.712, 8.976], [2.158, 4.135, 9.211], [4.516, 2.015, 8.582], [5.724, 0.656, 16.196], [9.978, 0.842, 7.527], [9.97, 1.032, 5.911], [5.452, 10.163, 7.627], [8.366, 7.775, 5.488], [2.478, 2.729, 10.016], [2.732, 6.909, 7.184], [1.312, 9.039, 11.495], [0.962, 0.732, 5.303], [8.451, 0.327, 15.761], [4.435, 0.936, 10.844], [2.772, 8.619, 12.097], [9.45, 2.54, 5.552], [2.49, 1.681, 7.041], [6.955, 6.077, 14.608], [7.912, 9.303, 5.829], [5.116, 9.95, 11.031], [6.228, 9.435, 9.938], [9.066, 6.73, 6.542], [7.408, 5.362, 13.295], [4.341, 6.862, 6.839], [4.889, 5.607, 5.934], [7.174, 1.262, 15.7], [9.337, 5.275, 5.861], [9.722, 3.732, 9.11], [5.798, 10.104, 12.478], [0.046, 7.358, 6.873], [2.382, 5.315, 10.309], [9.347, 4.845, 10.227], [7.828, 9.237, 7.463], [9.726, 9.325, 22.866], [9.888, 2.913, 15.478], [3.636, 2.061, 18.606], [0.338, 0.575, 22.587], [7.057, 7.574, 23.957], [5.906, 2.325, 24.397], [4.466, 2.323, 22.877], [3.098, 9.316, 24.339], [7.285, 8.774, 20.095], [0.653, 5.825, 24.402], [6.758, 1.491, 14.12], [5.906, 5.828, 24.397], [4.763, 3.349, 16.387], [4.64, 9.282, 20.8], [7.058, 4.076, 23.962], [3.096, 5.82, 24.35], [0.602, 7.793, 19.7], [0.339, 4.073, 22.59], [9.723, 2.325, 22.869], [9.179, 7.625, 20.167], [3.06, 0.573, 22.392], [5.586, 4.073, 22.581], [3.097, 2.315, 24.356], [8.993, 6.988, 18.298], [9.724, 5.825, 22.865], [6.302, 1.063, 19.401], [0.654, 2.322, 24.406], [8.145, 4.031, 18.977], [6.977, 5.322, 17.324], [9.554, 2.125, 20.63], [6.814, 6.04, 19.751], [3.766, 0.536, 20.163], [10.352, 4.0, 20.002], [7.879, 7.906, 16.329], [6.035, 7.106, 15.964], [5.587, 7.571, 22.571], [4.469, 5.821, 22.876], [3.063, 7.561, 22.391], [8.345, 2.329, 24.334], [3.208, 3.769, 19.823], [4.247, 6.092, 20.652], [9.635, 5.768, 20.776], [1.806, 7.57, 23.976], [1.804, 4.07, 23.982], [8.314, 4.075, 22.378], [1.246, 2.867, 13.816], [7.912, 2.297, 12.76], [8.313, 0.579, 22.377], [7.054, 0.576, 23.96], [9.676, 9.592, 20.787], [0.468, 0.755, 19.75], [8.345, 9.326, 24.327], [5.413, 1.96, 17.826], [4.255, 2.386, 20.875], [2.221, 7.105, 20.403], [3.061, 4.063, 22.398], [0.655, 9.323, 24.404], [4.47, 9.321, 22.868], [0.964, 0.681, 17.86], [1.806, 0.571, 23.978], [5.477, 8.009, 17.904], [0.342, 7.576, 22.582], [7.894, 0.23, 20.222], [5.906, 9.325, 24.39], [8.346, 5.829, 24.329], [10.413, 3.905, 18.053], [8.316, 7.573, 22.375], [1.488, 2.642, 20.051], [9.09, 0.206, 18.604], [5.584, 0.575, 22.575], [5.506, 7.631, 20.017], [8.89, 4.09, 16.897], [10.109, 10.332, 16.789], [6.84, 4.836, 18.802], [4.848, 10.23, 14.243], [3.5, 8.672, 16.397], [2.81, 4.424, 12.838], [0.635, 0.756, 15.12], [8.133, 3.943, 13.674], [7.381, 2.546, 16.691], [0.096, 2.006, 14.49], [4.404, 5.829, 16.057], [9.738, 1.684, 13.242], [4.034, 8.745, 17.766], [2.028, 10.203, 20.195], [5.624, 3.912, 18.952], [5.655, 8.619, 14.795], [3.19, 9.488, 13.389], [4.236, 10.162, 18.294], [3.092, 4.611, 17.822], [3.707, 2.264, 13.886], [2.681, 4.17, 15.332], [9.176, 7.268, 16.804], [1.69, 5.211, 20.153], [3.801, 4.505, 16.489], [3.373, 7.882, 18.905], [10.304, 8.294, 16.595], [2.732, 3.364, 13.978], [9.465, 5.914, 16.131]]}, "run_times": ["melt and quench of 2 cells with the learned potential PET-MAD, 64 runs (171 atoms): 2,041 to 5,690 s each on 4 vCPUs (AMD EPYC, Intel Xeon).", "r²SCAN relaxation, 128 runs (171 atoms): 149 to 889 s each on 16 vCPUs (AMD EPYC, Intel Xeon).", "HSE06 single point, 4 runs (171 atoms): 454 to 640 s each on 16 vCPUs (AMD EPYC, Intel Xeon)."]}